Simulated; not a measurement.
{"formula": "KAgCdSe2", "space_group": "Cmme", "property": "spin–orbit splittings at the band edges", "method": {"name": "r²SCAN with spin–orbit coupling", "program": "dft", "known_error": "In our tests on 11 semiconductors with no atom heavier than tellurium, r²SCAN's split-off energies were typically 5% under the measured ones (in Carrier and Wei, arXiv:cond-mat/0403409), while its gaps are usually too narrow, and its spin splittings have had only one test against measurement (Sakano et al., arXiv:1205.3005)."}, "notes": ["The bands, and so the gap, were made self-consistent with spin–orbit coupling, with no atom moved.", "The crystal has an inversion, which with time reversal keeps every level twofold, so no band's spins are split.", "Coordinates of k are in the reciprocal axes of the conventional cell.", "The remaining notes are on the crystal's structure and ground state.", "r²SCAN+rVV10 puts Cu's and Ag's filled d levels too high, so such a compound's gap is typically 0.6 to 1.1 eV too narrow, and can close."], "values": {"r²SCAN_gap_without_the_coupling_eV": 1.78, "r²SCAN_gap_with_the_coupling_eV": 1.77, "valence_top_at": "zone-boundary point k = (0, 0, 0.5)", "conduction_bottom_at": "Γ", "valence_spin_splitting_meV": 0, "valence_spin_splitting_coefficient_α_eV_Å": 0, "conduction_spin_splitting_meV": 0, "conduction_spin_splitting_coefficient_α_eV_Å": 0}, "structure": {"cell": {"a": 6.271, "b": 14.329, "c": 6.095}, "sites": [["K", "4g", 0, 0.25, 0.2385], ["Ag", "4c", 0, 0, 0], ["Cd", "4b", 0.25, 0, 0.5], ["Se", "8m", 0, 0.1235, 0.7173]], "relaxed_in": "r²SCAN+rVV10", "starting_structure": "a calculated one, made by putting other elements into a structure from the Materials Project or the Crystallography Open Database and relaxing it with the learned potential PET-OMat"}, "ground_state": {"method": "r²SCAN+rVV10", "program": "dft", "energy_above_hull_meV_per_atom": 41, "magnetic_order": "none"}, "notes_on_the_results": {"notes": ["Without the coupling, neither edge is a threefold level that lies clear of the other bands, so no split-off energy is given."]}, "run_times": {"this_property": ["r²SCAN single point, 2 runs (10 atoms): 14 s (36 k-points) and 27 s (144 k-points) on 4 vCPUs (Intel Xeon).", "r²SCAN single point with band energies, 2 runs (10 atoms, 36 k-points): 18 s (bands at 15 k-points) and 35 s (bands at 64 k-points) on 4 vCPUs (Intel Xeon).", "r²SCAN+SOC single point with band energies (10 atoms, 36 k-points, with a search for the band edges over many further k-points): 17 s on 16 vCPUs (Intel Xeon).", "Together these used 11 vCPU-minutes."]}}